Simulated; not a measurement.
{"formula": "Pt9GaSn2", "space_group": "P4/mmm", "property": "optical response and colour of a metal", "method": {"name": "r²SCAN", "program": "dft", "known_error": "In our tests on 21 metals, its reflectance near 633 nm missed the measured one by 4 percentage points in the median, but by 19 to 28 in copper, TiN and AuAl₂, and in an earlier test by 38 in VN."}, "notes": ["The spectrum is that of independent particles, without local fields or spin–orbit coupling. The free electrons' damping isn't calculated, but taken as 0.1 eV. The transitions between bands are smeared by 0.1 eV, and their lifetimes, which would smooth peaks and dips, are left out.", "A reflectance is a flat surface's at normal incidence, and the colour is that of its mirror reflection in daylight. They and ε are means over polarisations. The film is free-standing and has that mean ε, and the sunlight is AM1.5G. The sphere is far smaller than the wavelength, and a value for a range is a mean over photon energy.", "The lowest plasmon is taken as the first energy at which ε₁ rises through zero with an ε₂ under 2, or under 5 if that zero is sharp. The strongest peak of energy loss can lie far higher. Over 8 eV ε₁ often grazes zero, so the plasmon can be many eV wide, and another zero could have counted. Its energy hasn't been tested against measurement."], "values": {"unscreened_plasma_energy_of_free_electrons_eV": 2.34, "least_unscreened_plasma_energy_over_polarisations_eV": 2.1, "polarisation_of_plasmon_and_onset": "across c", "lowest_plasmon_eV": 22.64, "interband_onset_eV": null, "reflectance_percent": {"450 nm": 60, "550 nm": 63, "633 nm": 64, "650 nm": 64}, "permittivity_at_633_nm": {"ε1": 11, "ε2": 48}, "interband_ε2": {"0.5 eV": 14, "0.75 eV": 16, "1 eV": 22, "1.25 eV": 31, "1.5 eV": 32, "2 eV": 46, "3 eV": 18, "5 eV": 8.6}, "colour_CIELAB": {"L*": 84, "a*": -2, "b*": 2, "C*": 3}, "sunlight_absorbed_by_an_opaque_piece_percent": 41, "daylight_through_a_10_nm_film_percent": 10, "width_of_hyperbolic_range_eV": 0.0, "absorption_of_a_small_sphere_in_water_um2_per_um3": {"400 to 700 nm": 9.5, "700 to 1350 nm": 2.1}, "mean_interband_ε2_from_800_to_2500_nm": 23}, "structure": {"cell": {"a": 3.989, "c": 11.946}, "sites": [["Pt", "1a", 0, 0, 0], ["Pt", "2e", 0, 0.5, 0.5], ["Pt", "2g", 0, 0, 0.3306], ["Pt", "4i", 0, 0.5, 0.1591], ["Ga", "1c", 0.5, 0.5, 0], ["Sn", "2h", 0.5, 0.5, 0.3281]], "relaxed_in": "r²SCAN", "starting_structure": "a calculated one from the Alexandria database"}, "ground_state": {"method": "r²SCAN", "program": "dft", "energy_above_hull_meV_per_atom": 0, "magnetic_order": "none"}, "notes_on_the_results": {"notes": ["The free electrons' plasma energy is 2.34 eV (2.5 across c and 2.1 along c). The plasmon is given for light polarised across c, where the crystal conducts best. That polarisation's ε₁ first rises through zero at 0.39 eV, but with an ε₂ of 24 that is too damped to count as a plasmon. The lowest zero that is sharp, or has little loss, is the plasmon at 22.64 eV.", "Up to 8 eV, the mean ε₂ of the transitions between bands has local peaks of 48 at 1.9 eV and 8.2 at 6.5 eV. For light polarised across c, the ε₂ of the transitions between bands is already over 1 at 0.3 eV, the lowest energy that is looked at, so no onset is given. A clear window, in which it stays under 1 just above the plasmon, is looked for only where the plasmon lies under 5 eV.", "The absorption of a small sphere of it in water has no strong, clear peak between 0.5 and 5 eV, but rises to 55 μm² per μm³ by 5 eV. The sphere's plasmon needs ε₁ near −3.5 and a small ε₂.", "From 5.71 eV to 5.86 eV, ε₁ is negative for one polarisation and positive for another, and that is the widest of several such stretches. But to count as hyperbolic it has to be larger in size than ε₂ in both, and no such range is 0.05 eV wide. Within that stretch it comes nearest at 5.76 eV, where ε is 0.08 + 6.9i across c and −0.09 + 6.9i along c."]}, "run_times": {"this_property": ["r²SCAN single point with independent-particle optics (12 atoms, 324 k-points, 162-point k-mesh for the optics, 207 bands, k·p interpolation between the k-points): 2.1 min on 4 vCPUs (AMD EPYC)."]}}